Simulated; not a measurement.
{"formula": "CdP4O11", "space_group": "P-1", "property": "effective masses", "method": {"name": "r²SCAN without spin–orbit coupling or phonons, as the bare bands' conductivity masses, averaged over each edge's carriers at 300 K", "program": "The DFT code and BoltzTraP2 26.3.1", "known_error": "We have no test on bands as narrow as its holes', whose masses depend strongly on the functional, and whose real carriers often hop as small polarons, while in our tests the electrons' masses of 12 semiconductors were 8% off HSE06's."}, "notes": ["A carrier's mass is the harmonic mean over directions.", "The distance to the next band is the least at one k-point, among the states within 0.1 eV of the edge.", "Values are capped at 50 mₑ. A heavier mass is only rough, and the interpolation's noise can make it far too light.", "The remaining notes are on the crystal's structure and ground state.", "The gap in r²SCAN is typically 20 to 30% too narrow, by our tests."], "values": {"electron_mass_mₑ": 0.56, "electron_masses_by_direction_mₑ": {"at 7° from [110]": 0.55, "at 18° from the normal to the ab plane": 0.56, "at 17° from [1−10]": 0.57}, "electron_density_of_states_mass_mₑ": 0.55, "effective_density_of_conduction_states_at_300_K_per_cm3": 1e+19, "conduction_bottom_at": "Γ", "distance_to_the_next_conduction_band_eV": 1.2, "hole_mass_mₑ": 4.4, "hole_masses_by_direction_mₑ": {"at 13° from the normal to the ab plane": 2.1, "at 9° from [1−10]": 4.7, "at 9° from [110]": "over 50"}, "hole_density_of_states_mass_mₑ": 6.5, "effective_density_of_valence_states_at_300_K_per_cm3": 4.1e+20, "valence_top_at": "Γ", "distance_to_the_next_valence_band_eV": 0.01}, "structure": {"cell": {"a": 9.431, "b": 9.468, "c": 10.926, "alpha": 108.8, "beta": 108.9, "gamma": 90.18}, "sites": [["Cd", "2i", 0.226, 0.2631, 0.4866], ["Cd", "2i", 0.2603, 0.7583, 0.0207], ["P", "2i", 0.085, 0.4373, 0.7466], ["P", "2i", 0.1039, 0.2334, 0.9107], ["P", "2i", 0.1086, 0.9141, 0.7717], ["P", "2i", 0.231, 0.5844, 0.3935], ["P", "2i", 0.2548, 0.9139, 0.5624], ["P", "2i", 0.421, 0.0905, 0.277], ["P", "2i", 0.4278, 0.2434, 0.0793], ["P", "2i", 0.4412, 0.566, 0.2378], ["O", "2i", 0.027, 0.7558, 0.0454], ["O", "2i", 0.0436, 0.1686, 0.2813], ["O", "2i", 0.0741, 0.3255, 0.6123], ["O", "2i", 0.0894, 0.5452, 0.2579], ["O", "2i", 0.0995, 0.0909, 0.7861], ["O", "2i", 0.1432, 0.3644, 0.8667], ["O", "2i", 0.1729, 0.5869, 0.8047], ["O", "2i", 0.1788, 0.8609, 0.6494], ["O", "2i", 0.1846, 0.0249, 0.5032], ["O", "2i", 0.222, 0.5162, 0.4937], ["O", "2i", 0.2238, 0.9156, 0.9017], ["O", "2i", 0.25, 0.2413, 0.0378], ["O", "2i", 0.2591, 0.7625, 0.448], ["O", "2i", 0.3057, 0.9585, 0.2108], ["O", "2i", 0.3211, 0.585, 0.1197], ["O", "2i", 0.3648, 0.5376, 0.3426], ["O", "2i", 0.4, 0.23, 0.3775], ["O", "2i", 0.4221, 0.3252, 0.6834], ["O", "2i", 0.4232, 0.9698, 0.6542], ["O", "2i", 0.4673, 0.132, 0.1601], ["O", "2i", 0.4836, 0.2095, 0.964], ["O", "2i", 0.4944, 0.4009, 0.1916]], "relaxed_in": "r²SCAN", "starting_structure": "a calculated one from the Materials Project"}, "ground_state": {"method": "r²SCAN", "program": "dft", "energy_above_hull_meV_per_atom": 0, "magnetic_order": "none"}, "notes_on_the_results": {"notes": ["Holes, whose edge lies at Γ: 2.12 mₑ at 13° from the normal to the ab plane, 4.73 at 9° from [1−10] and 280 at 9° from [110], with a harmonic mean of 4.37. Their density-of-states mass, with all bands and valleys, is 6.45 mₑ. At the edge's own wavevector, the next band lies 0.18 eV lower. Among the states within 0.1 eV of the edge, that vertical distance falls to about 0.01 eV."]}, "run_times": {"this_property": ["r²SCAN single point with band energies, 6 runs (64 atoms, 18 k-points): from 11 s (bands at 1 k-point) to 3.2 min (bands at 320 k-points) on 16 vCPUs, summing to 9.8 min.", "BoltzTraP2, band interpolation and Boltzmann transport (64 atoms, 5 bands, 556 irreducible k-points): 6 s on 4 vCPUs (AMD EPYC).", "Together these used 2.6 vCPU-hours."]}}